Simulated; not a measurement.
{"material": "amorphous SiO₂/largely crystalline HfO₂ with an oxide layer of 75% Ti and 25% Li", "family": "dipole layers between amorphous silica and largely crystalline hafnia", "design": {"dopant": "Li", "codopant": "Ti", "share": 75}, "added_cations_1e14_per_cm2": {"Li": 1.81, "Ti": 5.44}, "method": "Learned potentials made this structure. NEP89 quenched the two films, and PET-MAD relaxed them, and then, with every mass set to 25 u, melted the middle of the stack at 5000 K, held it at 3200 K for 4.5 ps, cooled it to 1400 K in 9 ps and then to 100 K, and relaxed it. r²SCAN at 500 eV (PAW, Γ point, dipole correction) then relaxed it for up to 12 steps, towards 0.12 eV/Å. Atoms tagged 0 stayed where the potentials put them, and those tagged 2 moved as one body. The undoped stacks' and crystalline oxides' values were calculated beforehand in the DFT code, with the same PAW files. A threshold shift is the vacuum step of a blank, which is the same stack with a layer of HfO₂, less this stack's.", "check_against_measurements": "This method missed its check: for six elements, differences between mean shifts were 0.32 V off, where 0.25 was allowed and predicting no change gives 0.44. That supports a large change's direction, and not its size. The other quantities are unchecked. No measured shift was compared for Li. Measured with Ti alone, in other stacks: about +0.25 V for 1 nm of its oxide (Maeng et al., Applied Physics Letters 96, 082905, 2010).", "limits": "There is no silicon channel, gate metal or fixed charge, and the layer was put at the interface by hand. The potentials have no explicit long-range electrostatics. PET-MAD's energies favour large dipoles more than r²SCAN's do, so it probably exaggerates differences between layers. The slab's free faces can set its gap. The melt's height is fixed by an assumed volume for each oxide, which the added thickness mostly repeats.", "note": "This is one small glass. Its step scatters from glass to glass by 0.6 to 1.2 V, depending on the layer, so only the mean of many is a prediction. A state's shares are as the DFT code divides it among the atoms, and another division would give other shares.", "zero_of_the_shifts": "The blank only adds HfO₂ to HfO₂, which should shift nothing, yet its vacuum step lies 0.26 ± 0.05 V from that of the stack with no layer, for an unknown cause. So the zero of these shifts is unsure by about that much, and those from the blank were mostly more negative than the measured ones.", "threshold_shift_of_all_cells_V": {"mean": -0.454, "standard_error": 0.077, "cells": 128, "mean_from_the_stack_with_no_layer": -0.189}, "r2SCAN": {"vacuum_step_hafnia_less_silica_eV": -0.972, "slab_gap_eV": 3.307, "highest_filled_state_shares": {"Si": 0.0, "O": 0.95, "Hf": 0.04, "Ti": 0.0, "Li": 0.0}, "lowest_empty_state_shares": {"Si": 0.0, "O": 0.19, "Hf": 0.05, "Ti": 0.75, "Li": 0.0}, "threshold_shift_V": -0.295, "largest_force_left_eV_per_angstrom": 0.117, "dopants": {"Li": {"effective_coordination_number": 3.14, "oxygen_bond_angstrom": 1.985, "share_of_its_oxygens_on_Si": 1.0, "share_of_its_oxygens_on_Hf": 0.14}, "Ti": {"effective_coordination_number": 4.59, "oxygen_bond_angstrom": 1.901, "share_of_its_oxygens_on_Si": 0.2, "share_of_its_oxygens_on_Hf": 0.72}}, "Si_O_Si_bridges": 43, "oxygens_on_one_Si": 11, "O_O_bonds": 0}, "structure_from_the_learned_potentials": {"cell_angstrom": [10.5, 10.5, 28.0], "elements": "Si O Si O O O O O O Si O O Si O O O Si O O O Si O O O Si O O O O O Si O Si Si Si Si Si Si O O O O O Si Si O O O Si O O Si O Si Si O O Si O Si O O O O Si O O O O O Si O O O O Hf O O O O Hf O O Hf O Hf Hf O O O O O Hf O Hf O Hf O Hf Hf Hf O Hf O Hf O Hf O Hf O O Hf O O Hf O Hf O O O O O O Hf Hf Hf Hf O O O O Hf O O O O O O O O O Hf O O O Ti O O O Ti Li O Ti O Li Ti O Ti O O O O O Ti O", "tags": "110101100111101110000000111110101111000111001001001010011001101110010001122221121222121211112112111212122211222112112211121112211222222211112212111111111111111111111", "positions_angstrom": [[8.49, 3.566, 11.131], [9.273, 2.135, 17.495], [9.562, 9.841, 6.322], [9.817, 7.054, 10.945], [8.583, 8.67, 5.714], [0.25, 9.014, 14.603], [9.592, 0.882, 14.508], [3.155, 3.699, 7.878], [9.185, 4.072, 5.618], [3.236, 4.923, 11.133], [1.01, 10.055, 9.631], [7.859, 5.015, 10.804], [7.53, 8.591, 9.53], [2.905, 9.26, 7.61], [3.853, 5.977, 12.17], [7.852, 2.336, 10.262], [2.29, 9.142, 9.186], [1.441, 1.63, 7.313], [7.373, 2.01, 5.797], [2.531, 6.176, 7.327], [7.741, 3.559, 6.249], [5.068, 5.57, 7.607], [2.299, 7.861, 5.387], [6.284, 1.317, 8.069], [4.972, 9.878, 10.801], [1.557, 2.75, 9.63], [9.062, 9.132, 9.762], [3.649, 3.397, 11.356], [0.41, 9.224, 11.968], [8.574, 0.166, 7.339], [1.276, 8.967, 13.31], [7.752, 3.458, 7.904], [3.152, 6.563, 13.52], [6.867, 2.571, 8.97], [5.02, 2.54, 11.172], [9.603, 9.977, 15.273], [7.122, 0.737, 6.812], [2.515, 6.272, 5.71], [0.587, 4.054, 7.333], [5.118, 9.213, 12.297], [8.083, 6.38, 12.972], [3.548, 5.594, 9.712], [2.121, 0.061, 5.409], [1.067, 1.28, 5.744], [8.365, 6.474, 11.384], [4.037, 5.784, 5.233], [10.129, 0.573, 5.41], [1.369, 7.791, 9.685], [3.575, 5.255, 8.162], [0.416, 9.106, 6.834], [8.598, 3.333, 12.742], [7.108, 8.424, 6.413], [5.846, 2.802, 12.52], [5.492, 5.781, 6.047], [1.964, 9.177, 6.284], [6.317, 9.629, 9.89], [5.194, 0.826, 14.215], [1.657, 3.068, 8.049], [7.347, 8.009, 7.973], [0.928, 3.329, 10.998], [7.237, 7.452, 10.686], [6.373, 9.893, 6.254], [1.855, 7.444, 13.195], [1.618, 4.817, 11.28], [0.08, 8.761, 10.392], [0.985, 2.749, 5.035], [1.237, 5.369, 5.162], [5.581, 3.178, 9.756], [6.233, 7.219, 5.781], [6.572, 4.59, 5.721], [0.334, 4.105, 5.732], [2.366, 9.064, 17.435], [7.587, 6.765, 19.361], [2.389, 8.226, 21.144], [0.626, 3.293, 22.96], [4.138, 7.113, 21.431], [5.884, 5.706, 20.945], [7.52, 9.735, 18.122], [4.178, 1.635, 19.28], [7.642, 0.486, 22.896], [5.979, 0.53, 18.841], [4.134, 3.297, 22.958], [0.633, 0.484, 22.902], [4.132, 1.862, 21.433], [0.52, 9.622, 19.113], [0.638, 7.11, 21.438], [9.199, 5.621, 18.692], [7.63, 3.296, 22.955], [7.702, 1.467, 19.404], [10.083, 10.051, 16.86], [6.048, 2.038, 17.471], [0.966, 6.401, 16.607], [9.381, 4.446, 22.533], [4.735, 0.974, 10.935], [5.292, 6.118, 15.7], [2.377, 0.449, 20.948], [9.37, 0.423, 18.756], [4.078, 6.947, 19.315], [10.138, 2.677, 13.909], [2.38, 4.445, 22.533], [2.45, 0.156, 18.853], [5.882, 2.977, 21.138], [8.061, 5.151, 14.598], [4.131, 5.737, 22.899], [0.628, 1.859, 21.431], [4.145, 8.545, 22.959], [5.816, 5.756, 18.873], [0.724, 6.941, 19.192], [5.883, 4.447, 22.527], [7.638, 8.546, 22.957], [5.889, 8.229, 21.136], [0.54, 8.244, 17.611], [5.723, 4.669, 17.109], [9.381, 5.706, 20.952], [2.451, 5.656, 18.618], [2.656, 5.319, 14.439], [9.391, 9.698, 22.528], [9.392, 8.227, 21.144], [6.006, 4.83, 14.314], [0.633, 1.577, 19.262], [4.385, 9.682, 18.766], [0.643, 8.542, 22.965], [8.156, 9.238, 15.405], [4.169, 2.993, 17.511], [0.789, 2.819, 17.626], [7.634, 1.862, 21.427], [5.891, 9.695, 22.528], [5.927, 7.407, 17.458], [3.587, 6.6, 16.924], [5.886, 0.453, 20.945], [7.629, 5.738, 22.905], [7.638, 7.112, 21.432], [4.135, 0.486, 22.901], [2.379, 2.974, 21.148], [9.387, 0.452, 20.941], [2.375, 5.701, 20.949], [0.447, 4.433, 18.756], [7.601, 4.261, 18.893], [4.054, 4.404, 18.997], [4.714, 9.205, 15.924], [0.632, 5.734, 22.91], [2.39, 9.695, 22.533], [7.51, 3.087, 15.294], [9.38, 2.98, 21.139], [2.482, 1.616, 17.456], [7.717, 3.245, 17.307], [9.97, 3.766, 10.519], [10.156, 4.837, 14.367], [0.864, 2.491, 12.369], [7.617, 8.246, 16.866], [5.823, 7.367, 12.394], [2.603, 9.871, 13.662], [4.437, 9.772, 14.067], [4.409, 3.016, 15.47], [0.721, 6.141, 10.255], [4.153, 8.364, 17.414], [7.229, 6.737, 15.546], [5.787, 2.759, 14.4], [3.653, 9.249, 10.074], [2.355, 4.209, 17.096], [0.723, 3.053, 15.601], [4.413, 7.326, 14.187], [8.746, 4.774, 16.766], [1.204, 4.999, 15.496], [9.126, 7.435, 17.456]]}, "structure_after_r2SCAN": {"cell_angstrom": [10.5, 10.5, 28.0], "elements": "Si O Si O O O O O O Si O O Si O O O Si O O O Si O O O Si O O O O O Si O Si Si Si Si Si Si O O O O O Si Si O O O Si O O Si O Si Si O O Si O Si O O O O Si O O O O O Si O O O O Hf O O O O Hf O O Hf O Hf Hf O O O O O Hf O Hf O Hf O Hf Hf Hf O Hf O Hf O Hf O Hf O O Hf O O Hf O Hf O O O O O O Hf Hf Hf Hf O O O O Hf O O O O O O O O O Hf O O O Ti O O O Ti Li O Ti O Li Ti O Ti O O O O O Ti O", "tags": "110101100111101110000000111110101111000111001001001010011001101110010001122221121222121211112112111212122211222112112211121112211222222211112212111111111111111111111", "positions_angstrom": [[8.456, 3.662, 11.029], [9.296, 2.168, 17.231], [9.562, 9.841, 6.322], [9.798, 7.093, 10.749], [8.583, 8.67, 5.714], [0.242, 8.982, 14.5], [9.543, 0.841, 14.225], [3.155, 3.699, 7.878], [9.185, 4.072, 5.618], [3.211, 4.958, 11.103], [0.988, 10.077, 9.569], [7.82, 5.097, 10.659], [7.513, 8.66, 9.494], [2.905, 9.26, 7.61], [3.884, 6.05, 12.056], [7.824, 2.383, 10.238], [2.273, 9.163, 9.163], [1.441, 1.63, 7.313], [7.373, 2.01, 5.797], [2.531, 6.176, 7.327], [7.741, 3.559, 6.249], [5.068, 5.57, 7.607], [2.299, 7.861, 5.387], [6.284, 1.317, 8.069], [4.951, 9.936, 10.72], [1.542, 2.765, 9.622], [9.034, 9.21, 9.722], [3.64, 3.44, 11.338], [0.377, 9.224, 11.889], [8.574, 0.166, 7.339], [1.273, 8.976, 13.203], [7.752, 3.458, 7.904], [3.177, 6.63, 13.396], [6.846, 2.586, 8.943], [4.991, 2.58, 11.077], [9.544, 9.972, 15.04], [7.122, 0.737, 6.812], [2.515, 6.272, 5.71], [0.587, 4.054, 7.333], [5.143, 9.28, 12.205], [8.183, 6.447, 12.842], [3.52, 5.623, 9.688], [2.121, 0.061, 5.409], [1.067, 1.28, 5.744], [8.363, 6.534, 11.255], [4.037, 5.784, 5.233], [10.129, 0.573, 5.41], [1.374, 7.812, 9.623], [3.575, 5.255, 8.162], [0.416, 9.106, 6.834], [8.571, 3.49, 12.642], [7.108, 8.424, 6.413], [5.905, 2.817, 12.363], [5.492, 5.781, 6.047], [1.964, 9.177, 6.284], [6.288, 9.691, 9.804], [5.198, 0.891, 14.057], [1.657, 3.068, 8.049], [7.347, 8.009, 7.973], [0.883, 3.389, 10.944], [7.207, 7.535, 10.653], [6.373, 9.893, 6.254], [1.846, 7.454, 13.099], [1.591, 4.864, 11.24], [0.057, 8.773, 10.311], [0.985, 2.749, 5.035], [1.237, 5.369, 5.162], [5.546, 3.227, 9.668], [6.233, 7.219, 5.781], [6.572, 4.59, 5.721], [0.334, 4.105, 5.732], [2.379, 9.091, 17.134], [7.597, 6.833, 19.032], [2.396, 8.276, 20.835], [0.633, 3.343, 22.65], [4.145, 7.162, 21.122], [5.891, 5.756, 20.636], [7.516, 9.761, 17.864], [4.195, 1.681, 18.972], [7.65, 0.536, 22.587], [5.98, 0.55, 18.537], [4.141, 3.347, 22.648], [0.64, 0.534, 22.593], [4.139, 1.912, 21.123], [0.53, 9.652, 18.812], [0.645, 7.16, 21.128], [9.23, 5.677, 18.405], [7.637, 3.346, 22.646], [7.686, 1.543, 19.073], [10.02, 10.106, 16.614], [6.047, 2.045, 17.15], [1.008, 6.417, 16.372], [9.388, 4.495, 22.223], [4.682, 1.025, 10.832], [5.316, 6.094, 15.452], [2.384, 0.499, 20.638], [9.355, 0.454, 18.47], [4.086, 7.01, 19.018], [10.063, 2.68, 13.782], [2.387, 4.494, 22.223], [2.437, 0.18, 18.561], [5.889, 3.027, 20.828], [8.118, 5.17, 14.402], [4.138, 5.786, 22.589], [0.635, 1.909, 21.121], [4.152, 8.595, 22.65], [5.825, 5.793, 18.591], [0.723, 6.997, 18.89], [5.89, 4.496, 22.217], [7.645, 8.595, 22.648], [5.896, 8.279, 20.826], [0.542, 8.301, 17.293], [5.766, 4.672, 16.862], [9.388, 5.755, 20.642], [2.451, 5.712, 18.324], [2.762, 5.341, 14.283], [9.398, 9.748, 22.219], [9.399, 8.277, 20.835], [6.071, 4.849, 14.073], [0.648, 1.598, 18.977], [4.369, 9.715, 18.518], [0.65, 8.592, 22.655], [8.095, 9.248, 15.152], [4.164, 3.027, 17.25], [0.796, 2.853, 17.381], [7.641, 1.911, 21.117], [5.898, 9.744, 22.218], [5.907, 7.427, 17.184], [3.6, 6.613, 16.668], [5.893, 0.503, 20.636], [7.636, 5.788, 22.595], [7.645, 7.162, 21.122], [4.142, 0.536, 22.592], [2.386, 3.023, 20.838], [9.394, 0.502, 20.632], [2.382, 5.751, 20.64], [0.463, 4.478, 18.488], [7.623, 4.301, 18.656], [4.063, 4.456, 18.714], [4.777, 9.307, 15.747], [0.639, 5.784, 22.6], [2.397, 9.745, 22.224], [7.58, 3.092, 15.086], [9.387, 3.03, 20.83], [2.483, 1.637, 17.166], [7.713, 3.244, 17.115], [9.944, 3.85, 10.425], [10.209, 4.869, 14.185], [0.802, 2.508, 12.278], [7.601, 8.241, 16.624], [5.803, 7.447, 12.237], [2.585, 9.894, 13.543], [4.434, 9.842, 13.94], [4.397, 3.106, 15.212], [0.696, 6.146, 10.067], [4.151, 8.385, 17.18], [7.239, 6.746, 15.334], [5.828, 2.796, 14.232], [3.625, 9.276, 10.058], [2.367, 4.222, 16.842], [0.735, 3.051, 15.368], [4.432, 7.413, 14.042], [8.766, 4.792, 16.54], [1.252, 5.011, 15.272], [9.154, 7.462, 17.145]]}, "run_times": ["melt and quench of 2 cells with the learned potential PET-MAD, 64 runs (165 atoms): 2,270 to 5,485 s each on 4 vCPUs (AMD EPYC, Intel Xeon).", "r²SCAN relaxation, 128 runs (165 atoms): 124 to 843 s each on 16 vCPUs (AMD EPYC, Intel Xeon).", "HSE06 single point, 4 runs (165 atoms): 485 to 1,230 s each on 16 vCPUs (AMD EPYC, Intel Xeon)."]}